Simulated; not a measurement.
{"formula": "MgZnSnO4", "space_group": "Imma", "property": "electronic permittivity and Born charges", "method": {"name": "HSE06 perturbation theory, with the ions held, on the structure from r²SCAN", "program": "dft", "known_error": "In our tests of HSE06 on 19 crystals without moments, the electronic permittivity was typically 2% from the measured one, and at worst 35% too low."}, "notes": ["The indices and the reflectance, at normal incidence, hold well below the gap and above the vibrations, and the polarisability is by Clausius and Mossotti's relation. A single permittivity is a mean over directions, and the single index and the reflectance follow from the mean electronic permittivity. The principal indices are listed lowest first, and the birefringence is their spread.", "Tensors have x along a and y in the plane of a and b, and a Born tensor is that of the atom at its site's listed position, with a row for each direction of the field. An element's sites are numbered in the structure's order.", "The structure's stability wasn't tested in HSE06.", "The values leave out spin–orbit coupling.", "The remaining notes are on the crystal's structure and ground state.", "The gap in r²SCAN is typically 20 to 30% too narrow, by our tests."], "values": {"electronic_permittivity": 3.48, "refractive_index": 1.86, "principal_refractive_indices": [1.824, 1.872, 1.896], "birefringence": 0.072, "reflectance_below_the_gap": 0.091, "electronic_polarisability_Å3_per_formula_unit": 8.66, "electronic_permittivity_tensor": [[3.33, 0, 0], [0, 3.6, 0], [0, 0, 3.51]], "born_charges_e": [{"site": "Mg", "mean": 2.03, "tensor": [[2.01, 0, 0.36], [0, 2.08, 0], [0.47, 0, 2.02]]}, {"site": "Zn", "mean": 2.27, "tensor": [[2.44, 0, 0], [0, 2.06, 0], [0, 0, 2.3]]}, {"site": "Sn", "mean": 3.78, "tensor": [[3.2, 0, 0], [0, 4.44, -0.1], [0, -0.1, 3.69]]}, {"site": "O1", "mean": -1.94, "tensor": [[-1.58, 0, 0], [0, -2.07, 0.28], [0, 0.24, -2.17]]}, {"site": "O2", "mean": -2.1, "tensor": [[-2.25, 0, 0.27], [0, -2.22, 0], [0.3, 0, -1.83]]}]}, "structure": {"cell": {"a": 6.007, "b": 6.22, "c": 8.587}, "sites": [["Mg", "4c", 0.25, 0.25, 0.25], ["Zn", "4e", 0, 0.25, 0.6409], ["Sn", "4a", 0, 0, 0], ["O", "8h", 0, 0.0193, 0.2363], ["O", "8i", 0.2337, 0.25, 0.0043]], "relaxed_in": "r²SCAN", "starting_structure": "a calculated one from the Alexandria database"}, "ground_state": {"method": "r²SCAN", "program": "dft", "energy_above_hull_meV_per_atom": 0, "magnetic_order": "none"}, "run_times": {"this_property": ["HSE06 single point (14 atoms, 3×3×3 k-mesh): 10 s on 16 vCPUs (AMD EPYC).", "HSE06 DFPT permittivity and Born charges with their ground state (14 atoms, 3×3×3 k-mesh, further k-points of its own for the field's response): 52 s on 16 vCPUs (AMD EPYC).", "Together these used 17 vCPU-minutes."]}}